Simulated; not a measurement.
{"formula": "Rb4Ce3BiS8", "space_group": "R-3m", "property": "effective masses", "method": {"name": "r²SCAN+rVV10 without spin–orbit coupling or phonons, as the bare bands' conductivity masses, averaged over each edge's carriers at 300 K", "program": "The DFT code and BoltzTraP2 26.3.1"}, "notes": ["A carrier's mass is the harmonic mean over directions.", "The distance to the next band is the least at one k-point, among the states within 0.1 eV of the edge.", "The masses are averaged over magnetic domains.", "A density-of-states mass is that of one band with both spins which would hold as many carriers.", "Spin–orbit coupling on its heavy atoms can change the masses markedly.", "The moments are held in their order, which a real crystal may have lost at 300 K. Another order, even of nearly the same energy, can halve or double a heavy mass.", "Values are capped at 50 mₑ. A heavier mass is only rough, and the interpolation's noise can make it far too light.", "The calculated cell is nearly 4 copies of a smaller one. That folds the bands, so the next band can be the same one, brought from another wavevector.", "The remaining notes are on the crystal's structure and ground state.", "r²SCAN leaves the 4f electron of trivalent Ce at the Fermi level, which can make an insulator a metal. A partly filled 4f shell has several states in r²SCAN, and a calculation can end in one that is up to 0.1 eV per atom above the lowest.", "The ground state's two gaps alone don't show whether spin–orbit coupling has inverted the bands.", "With spin–orbit coupling a gap in r²SCAN+rVV10 is usually too narrow, unless the bands are inverted, so it needn't be nearer the real one than the gap without.", "r²SCAN+rVV10 can choose the wrong magnetic order, or give one to a crystal that really has none."], "caution": "Some of these results are doubtful; see the notes after them.", "structure": {"cell": {"a": 8.436, "c": 22.819}, "sites": [["Rb", "3a", 0, 0, 0], ["Rb", "9e", 0.5, 0, 0], ["Ce", "9d", 0.5, 0, 0.5], ["Bi", "3b", 0, 0, 0.5], ["S", "6c", 0, 0, 0.2331], ["S", "18h", 0.1677, 0.8323, 0.0997]], "relaxed_in": "r²SCAN+rVV10", "starting_structure": "a calculated one from the Alexandria database"}, "values": {"electron_mass_mₑ": 11, "electron_masses_by_direction_mₑ": {"in the ab plane": 8.3, "along c": 30}, "electron_density_of_states_mass_mₑ": 3.5, "effective_density_of_conduction_states_at_300_K_per_cm3": 1.6e+20, "distance_to_the_next_conduction_band_of_its_spin_eV": 0.0, "distance_to_the_conduction_bottom_of_the_other_spin_eV": 0.07, "hole_mass_mₑ": "over 50", "hole_masses_by_direction_mₑ": {"in the ab plane": "over 50", "along c": "over 50"}, "hole_density_of_states_mass_mₑ": 19, "effective_density_of_valence_states_at_300_K_per_cm3": 2.1e+21, "distance_to_the_next_valence_band_of_its_spin_eV": 0.0, "distance_to_the_valence_top_of_the_other_spin_eV": 0.03}, "ground_state": {"method": "r²SCAN+rVV10", "program": "dft", "energy_above_hull_meV_per_atom": 0, "magnetic_order": "ferrimagnetic", "kind_of_order_is_decided_in_this_method": false}, "notes_on_the_results": {"notes": ["Holes: 70 mₑ in the ab plane and 2100 along c, with a harmonic mean of 100. Their density-of-states mass, that of one band with both spins which would hold as many carriers as all their valleys do, is 19.1 mₑ. At the edge's own wavevector, the next band of its spin lies 0.07 eV lower. Among the states within 0.1 eV of the edge, that vertical distance falls to zero. The other spin's edge lies about 0.03 eV lower.", "The gap of these bands, 0.90 eV, is well under HSE06's, 3.18, so their edges may be other states than the real ones, or have other shapes.", "The conduction band may be cerium's 4f, which r²SCAN misplaces.", "A check of the slopes at some points suggests that the interpolation makes the holes about 9% too heavy.", "The remaining notes are on the crystal's structure and ground state.", "The magnetic order is undecided, since the states that were compared may fill their orbitals differently.", "Beside the open 4f shell of trivalent Ce, the gap in r²SCAN+rVV10 usually opens at the 4f levels, and one of this size was typically a third of HSE06's in our tests."], "on_the_method": {"known_error": "We have no test on magnets or on bands as narrow as its electrons' and holes', whose masses depend strongly on the functional, and whose real carriers often hop as small polarons."}}, "run_times": {"this_property": ["r²SCAN+rVV10 single point with band energies, 5 runs (16 atoms, 108 k-points, spin-polarised): from 2.0 min (bands at 220 k-points) to 5.7 min (bands at 320 k-points) on 16 vCPUs, summing to 18 min.", "BoltzTraP2, band interpolation and Boltzmann transport (16 atoms, 18 bands, 274 irreducible k-points): 7 s on 4 vCPUs (AMD EPYC).", "Together these used 4.7 vCPU-hours."]}}